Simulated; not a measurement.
{"formula": "Ag3BiF8", "space_group": "P2", "property": "orbital make-up of the electronic states", "method": {"name": "r²SCAN, with Löwdin's projections of the states", "program": "our DFT code", "known_error": "In our tests on 61 crystals, our DFT code and VASP agreed within 0.05 eV on a centre and 1 point on a share nine times in ten, but another choice of orbitals often changes a share by 10 to 60% of itself, and typically moves a centre by 0.1 eV, or by 0.3 for an early metal's d and 0.7 for a metal's p."}, "notes": ["Our DFT code projects the states on free atoms' orbitals, made orthogonal by Löwdin's method, and our own script averages over energy, so counts and shares are approximate.", "A shell's centre is the mean energy of the middle 80% of its filled states, over all its element's atoms, and its marks are the means around their 10% and 90% points. Its count includes its share of the bonds, so a formally empty shell has one too.", "What a shell has below the lowest energy that is counted, as in the 2s bands of N, O and F, is left out, so its count can be short.", "Energies are from the Fermi level, and states are counted down to −12 eV, or −17 for Bi 6s. A shell may have gaps between its marks, so its centre is a mean and needn't be a level. Weight in a distant band can pull a mark far out, and the centre too.", "Densities of states are of both spins, and are converged to about 5%, except beside narrow peaks and in dips. Those at the Fermi level are averaged over about 0.1 eV, so beside a steep edge they take in its tail.", "The rest of the states lies in shells that aren't named, such as most elements' outer s, or in no orbital, as between the atoms. Most metals' empty p shells aren't projected on, so their neighbours' counts and shares take in part of that weight.", "These states are calculated without spin–orbit coupling, which would split Bi 6p.", "The remaining notes are on the crystal's structure and ground state.", "Without a U, r²SCAN can turn an insulating oxide or halide with moments into a metal.", "r²SCAN can give a metal moments that are too large, or that the real one lacks, and can choose the wrong order."], "structure": {"cell": {"a": 5.564, "b": 7.062, "c": 6.303, "beta": 116}, "sites": [["Ag", "1a", 0, 0, 0], ["Ag", "1b", 0, 0.2503, 0.5], ["Ag", "1c", 0.5, 0.4784, 0], ["Bi", "1b", 0, 0.7447, 0.5], ["F", "2e", 0.1918, 0.9987, 0.3849], ["F", "2e", 0.2078, 0.2547, 0.8721], ["F", "2e", 0.2092, 0.7069, 0.9006], ["F", "2e", 0.2695, 0.5131, 0.5404]], "relaxed_in": "r²SCAN", "starting_structure": "a calculated one from the Alexandria database"}, "values": {"filled_shells": {"Ag 4d": {"electrons_per_atom": 9.5, "centre_eV": -2.28, "lower_mark_eV": -4.8, "upper_mark_eV": -0.9}, "Bi 6s": {"electrons_per_atom": 1.8, "centre_eV": -8.01, "lower_mark_eV": -9.7, "upper_mark_eV": -0.9}, "Bi 6p": {"electrons_per_atom": 1.0, "centre_eV": -4.77, "lower_mark_eV": -5.4, "upper_mark_eV": -2.3}, "F 2p": {"electrons_per_atom": 5.6, "centre_eV": -3.74, "lower_mark_eV": -5.3, "upper_mark_eV": -1.6}}, "states_at_the_fermi_level_per_eV_per_atom": 0.055, "mean_states_per_eV_per_atom_in_ranges_from_the_fermi_level": {"−1.5 to 0 eV": 0.68, "−0.3 to 0 eV": 0.21, "0 to 0.3 eV": 0.2, "0 to 1.5 eV": 0.11}, "shares_at_the_fermi_level_percent": {"Ag 4d": 66, "F 2p": 29, "Bi 6p": 1, "the rest": 4}, "states_at_the_fermi_level_per_eV_per_atom_of_its_element": {"Ag 4d": 0.15, "Bi 6s": 0.002, "Bi 6p": 0.005, "F 2p": 0.024}}, "ground_state": {"method": "r²SCAN", "program": "our DFT code", "energy_above_hull_meV_per_atom": 123, "magnetic_order": "ferromagnetic"}, "notes_on_the_results": {"notes": ["Within 1.5 eV of the Fermi level the density of states, per eV and atom and averaged over about 0.1 eV, is highest (1.29) at the lower end of that range. Within 1.5 eV of the Fermi level it is lowest (0.000) at the upper end of that range.", "The remaining notes are on the crystal's structure and ground state.", "The crystal's relaxation began in space group C222 with 12 atoms in the primitive cell, and didn't keep that symmetry."]}, "run_times": {"this_property": ["Our DFT code, r²SCAN single point with density of states (24 atoms, 175 k-points, 768-point k-mesh for the density of states, spin-polarised): 7.8 min on 16 vCPUs (AMD EPYC)."]}}